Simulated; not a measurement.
{"formula": "Cs3TlPu2Cl9", "space_group": "C2/m", "property": "magnetic ground state among collinear orders", "method": {"name": "r²SCAN+rVV10", "program": "dft", "known_error": "On compounds of Ce, Yb and the actinides in our tests, it told rightly whether a magnet has a net moment or is an antiferromagnet in 29 of 41, and gave moments to 30 of 43 that have no magnetic order."}, "notes": ["The moments are spins alone, and a site's is that within a sphere whose radius is about 0.4 of its atom's shortest bond.", "The values with spin–orbit coupling rest on a further run, with no atom moved and the spins started along c. All the others leave it out. A small change in an actinide's spin doesn't show that the coupling matters little.", "The polarisation is averaged over about 0.1 eV.", "A partly filled 5f shell has several states in r²SCAN, and a calculation can end in one that is up to 0.1 eV per atom above the lowest, with another gap and another ranking of the magnetic orders. In our tests, r²SCAN's volumes for metals with moments on plutonium ran from 6% too small to 10% too large. An order of the 5f electrons can distort a crystal far more here than it really does: in our tests it strained a cubic one by 3.5%.", "The moments on plutonium are the spins alone, without the orbital moment, which opposes the spin and is usually as large or larger. The real moments on plutonium, and their order, may be quite different, and in many such metals they vanish. With five 5f electrons plutonium's real moment is about 1 μB at most, and with six it is zero, so a larger spin here doesn't mean a larger real moment.", "Without a U, r²SCAN+rVV10 can turn an insulating oxide or halide with moments into a metal.", "r²SCAN+rVV10 can give a metal moments that are too large, or that the real one lacks, and can choose the wrong order."], "caution": "Some of these results are doubtful; see the notes after them.", "values": {"magnetic_order": "ferromagnetic", "kind_of_order_is_decided_in_this_method": false, "net_moment_μB_per_formula_unit": 11.0, "magnetisation_T": 0.24, "site_moments_μB": {"Pu": 5.05}, "spin_polarisation_at_fermi_level_percent": 100, "whole_band_gap_of_the_insulating_spin_eV": 4.52, "with_spin_orbit": {"sizes_of_spin_moments_μB": {"Pu": 4.88}, "net_spin_moment_μB_per_formula_unit": 10.71}, "without_it_on_the_same_k_points": {"sizes_of_spin_moments_μB": {"Pu": 5.05}, "net_spin_moment_μB_per_formula_unit": 11.0}, "list_of_orders_from_another_structure_or_filling": [{"order": "parallel spins", "energy_meV_per_magnetic_atom": 0}, {"order": "spins opposed in none of the Pu–Pu pairs at 5.58 Å, none at 5.69 Å and all at 8.02 Å", "energy_meV_per_magnetic_atom": 0.3}, {"order": "spins opposed in none of the Pu–Pu pairs at 5.58 Å, all at 5.69 Å and none at 8.02 Å", "energy_meV_per_magnetic_atom": 6.0}, {"order": "spins opposed in all of the Pu–Pu pairs at 5.58 Å, none at 5.69 Å and none at 8.02 Å", "energy_meV_per_magnetic_atom": 13.9}, {"order": "spins opposed in all of the Pu–Pu pairs at 5.58 Å, all at 5.69 Å and none at 8.02 Å", "energy_meV_per_magnetic_atom": 41}]}, "structure": {"cell": {"a": 13.754, "b": 7.834, "c": 10.013, "beta": 91.73}, "sites": [["Cs", "2a", 0, 0, 0], ["Cs", "4i", 0.3363, 0, 0.34], ["Tl", "2c", 0, 0, 0.5], ["Pu", "4i", 0.3275, 0, 0.8362], ["Cl", "2b", 0, 0.5, 0], ["Cl", "4e", 0.25, 0.25, 0], ["Cl", "4i", 0.1448, 0, 0.7262], ["Cl", "8j", 0.1145, 0.2567, 0.3376]], "relaxed_in": "r²SCAN+rVV10", "starting_structure": "a calculated one from the Alexandria database"}, "ground_state": {"method": "r²SCAN+rVV10", "program": "dft", "energy_above_hull_meV_per_atom": 73}, "notes_on_the_results": {"notes": ["By their coarse meshes of k-points, the list's energies can be several meV off.", "The runs in the list of orders had another structure, spin state or filling of the orbitals than the ground state, so their energies don't measure the coupling of its spins.", "The crystal's relaxation moved far from the starting structure.", "The crystal's relaxation began in space group P-3m1 with 15 atoms in the primitive cell, and didn't keep that symmetry.", "The magnetic order is undecided, since the lowest states are too close to rank with confidence. One of them has opposed spins and no net moment, and the values are for another. The pairs that Cl bridges at over 140° are Pu–Cl–Pu at 5.58 Å (180°) and 5.69 Å (180°).", "This is the lowest state found from 16 collinear starts. The list's distances and energies, per Pu, are from rougher runs with fewer k-points, on one structure close to the final one. With the two compared states relaxed and with the full k-points, the best other state lies 0.5 meV per Pu higher. The list leaves out further states, from +43 up.", "The starting structure's symmetry leaves electrons in a partly filled degenerate level, so strains that split it were tried too, and led to this state.", "Parallel spins gain 99 meV per Pu on leaving the crystal's symmetry, under which the electrons share a degenerate level's orbitals equally. That comes from filling some of those orbitals rather than others, together with the distortion, and mostly from the filling if the atoms hardly move.", "Spin–orbit coupling, which the search of orders leaves out, splits an f shell's levels by itself, so the real crystal may gain nothing by distorting.", "The ground state's Fermi level lies about 0.1 eV above a gap of about 0.5 eV, with 1 electron between them for every 15 atoms. It is a half-metal, with its gap in the minority spin. DFT can miss strong correlation in the 5f bands of plutonium, so the real states at the Fermi level may be quite different."]}}